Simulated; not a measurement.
{"material": "amorphous Ge₁₄Te₃₄Se₃₀S₂₂", "family": "infrared chalcogenide glasses", "design": {"base": "Te", "second": "Se", "second_percent": 30, "third": "Ge", "third_percent": 14, "fourth": "S", "fourth_percent": 22}, "nominal_atomic_percent": {"Ge": 14.0, "S": 22.0, "Se": 30.0, "Te": 34.0}, "method": "One cell of this glass, which learned potentials quenched from the melt and DFT then relaxed. One cell's values scatter about the glass's. The melts were cooled under a load, which was chosen to bring six trial glasses near their measured densities. So fast a quench leaves more disorder than a real glass has, and the composition may really crystallise or unmix. VASP then calculated the cells in r²SCAN+rVV10 at one k-point, without spin. A cell counts as relaxed if no force is over 0.15 eV/Å. A learned potential proposes how the ions follow a strain or a field, and directions in which it slides are pinned. That can leave one cell's modulus a fifth too high. The moduli are Voigt's averages, an upper bound. Neighbours are counted within 0.4 Å of the sum of their covalent radii but not across four-membered rings, and their means are over the atoms. The mean bond length averages each kind of bond's median. The formation energy is from the elements' crystals and molecules, whose runs had their own cutoff and k-meshes, with no correction. The electrons' responses are plain r²SCAN's. The spectrum is of independent electrons on a finer mesh, with the empty bands raised by HSE06's shift. Tauc's line is fitted where α is 100,000 to 400,000 per cm. The index is at 1550 nm, from that spectrum alone. The index leaves out the defects' absorption, below the Tauc gap or under 0.25 eV in r²SCAN. A nearly gapless cell's index can be a fifth from the others'.", "check_against_measurements": {"summary": "Against measurements on chalcogenide films and glasses, this method's mean error, and its root-mean-square error in a change, were: density 3% low and 4% (32 cases, and 1 with no value); Young's modulus 14% low and 20% (32 cases); index 7% high and 11% (18 cases); dielectric constant κ 4% high and 24% (8 cases, and 2 with no value); Tauc gap 22% low and 29% (27 cases). Over amorphous materials of all sorts, they were 1% high and 2% for 50 bond lengths, and 1% high and 13% for 53 coordination numbers. Between like materials the Tauc gap did no better than predicting no change. There were too few cases to judge dielectric constant κ. No formation energy or thermal conductivity was compared.", "properties": {"density": {"bar": "met", "least_change_taken_as_resolved": "10%"}, "Young's modulus": {"bar": "missed, with an error in a change of 20%, against a bar of 13% and 44% for predicting no change", "least_change_taken_as_resolved": "22%"}, "refractive index": {"bar": "missed, with an error in a change of 11%, against a bar of 3.5% and 22% for predicting no change", "least_change_taken_as_resolved": "13%"}, "mean bond length": {"bar": "missed, with an error in a change of 2.7% among films, against a bar of 2% and 22% for predicting no change", "least_change_taken_as_resolved": "4%"}, "mean coordination number": {"bar": "missed, with an error in a change of 13% (15% among films), against a bar of 10% and 69% for predicting no change", "least_change_taken_as_resolved": "17%"}}, "failed": {"Tauc gap, between like materials": "an error in a change of 29%, against a bar of 9% and 24% for predicting no change"}}, "atoms_in_the_cell": {"Ge": 14, "S": 22, "Se": 30, "Te": 34}, "density_g_per_cm3": 4.477, "youngs_modulus_gpa": 20.975, "mean_coordination": 2.38, "mean_bond_length_angstrom": 2.458, "formation_energy_ev_per_atom": -0.044, "bulk_modulus_gpa": 14.003, "shear_modulus_gpa": 8.388, "failures": [], "structure_from_the_learned_potential": {"cubic_cell_side_angstrom": 14.663, "positions_angstrom": {"Ge": [[7.008, 5.257, 2.222], [5.482, 10.87, 7.605], [3.025, 2.044, 5.491], [5.737, 7.236, 7.307], [8.508, 2.371, 9.052], [1.434, 4.544, 5.725], [11.308, 12.511, 4.717], [5.359, 3.778, 7.635], [10.356, 9.204, 4.484], [8.676, 9.426, 7.577], [11.53, 7.368, 7.598], [12.835, 5.619, 9.726], [2.954, 5.843, 8.821], [6.533, 5.329, 13.931]], "S": [[12.183, 10.435, 4.75], [13.657, 7.086, 8.223], [9.928, 3.04, 10.617], [2.944, 3.894, 4.184], [4.641, 7.236, 9.224], [9.505, 3.277, 3.577], [12.664, 6.867, 11.56], [14.143, 5.203, 4.876], [5.398, 5.394, 6.092], [7.428, 10.874, 8.722], [10.363, 12.857, 6.706], [3.665, 3.773, 9.087], [13.206, 12.447, 1.901], [1.325, 2.63, 6.849], [8.526, 10.026, 5.454], [8.393, 5.643, 0.488], [12.697, 12.727, 11.177], [1.601, 6.341, 10.523], [5.231, 12.801, 6.477], [7.132, 4.129, 8.937], [2.049, 6.383, 6.838], [0.579, 11.339, 13.391]], "Se": [[9.556, 13.889, 9.945], [2.195, 0.137, 4.351], [9.726, 8.949, 2.189], [13.88, 3.47, 10.033], [6.516, 3.406, 12.524], [3.828, 10.977, 9.289], [5.978, 7.225, 12.59], [3.003, 1.202, 11.447], [5.173, 1.715, 6.468], [4.961, 5.206, 1.035], [2.933, 7.637, 13.814], [5.705, 1.823, 14.034], [14.65, 3.776, 12.205], [7.032, 6.973, 3.851], [11.529, 9.403, 13.444], [9.591, 1.759, 7.007], [10.84, 9.456, 8.53], [8.012, 7.192, 7.943], [0.81, 7.002, 14.601], [9.632, 12.385, 3.042], [5.052, 9.129, 6.029], [0.123, 10.8, 9.501], [5.387, 12.96, 11.779], [10.655, 5.455, 8.753], [7.273, 13.65, 6.209], [10.127, 2.489, 14.573], [11.172, 7.098, 5.249], [7.322, 3.139, 3.234], [2.177, 4.679, 11.92], [0.731, 12.173, 2.041]], "Te": [[12.503, 5.903, 0.755], [12.579, 8.775, 0.984], [3.183, 2.123, 13.836], [7.072, 8.99, 2.305], [9.891, 13.247, 14.045], [0.154, 9.627, 11.836], [13.508, 0.41, 6.935], [1.516, 5.246, 1.724], [14.519, 14.357, 10.944], [9.173, 11.905, 11.695], [9.945, 4.016, 5.846], [8.221, 7.834, 11.591], [2.697, 13.383, 11.742], [1.91, 9.719, 8.088], [3.517, 9.454, 0.944], [5.489, 11.016, 13.385], [1.166, 11.314, 4.41], [3.174, 7.858, 3.178], [11.64, 0.882, 1.182], [6.562, 12.367, 0.983], [13.22, 14.22, 4.245], [11.293, 5.479, 13.025], [12.483, 12.727, 7.845], [9.87, 1.066, 12.328], [13.141, 3.265, 3.87], [12.882, 12.517, 13.659], [14.551, 3.044, 1.372], [8.908, 9.552, 13.675], [3.952, 14.338, 2.563], [7.2, 0.191, 9.613], [4.851, 11.676, 3.039], [0.66, 8.645, 4.02], [7.986, 14.179, 3.788], [13.691, 0.567, 13.689]]}}, "structure_relaxed_by_dft": {"cubic_cell_side_angstrom": 14.623, "positions_angstrom": {"Ge": [[6.926, 5.112, 2.39], [5.425, 10.883, 7.537], [3.007, 2.086, 5.6], [5.669, 7.285, 7.247], [8.534, 2.456, 8.931], [1.425, 4.602, 5.638], [11.377, 12.609, 4.67], [5.31, 3.847, 7.679], [10.307, 9.303, 4.445], [8.616, 9.498, 7.496], [11.455, 7.453, 7.612], [12.752, 5.686, 9.781], [2.913, 5.882, 8.769], [6.208, 5.169, 14.091]], "S": [[12.178, 10.5, 4.696], [13.573, 7.11, 8.227], [9.76, 2.978, 10.7], [2.953, 3.83, 4.181], [4.667, 7.197, 9.221], [9.632, 3.494, 3.675], [12.781, 6.931, 11.646], [14.124, 5.186, 4.687], [5.311, 5.415, 6.08], [7.352, 10.897, 8.678], [10.415, 12.999, 6.657], [3.605, 3.818, 9.135], [13.571, 12.717, 1.809], [1.288, 2.754, 6.896], [8.483, 10.168, 5.384], [8.174, 5.425, 0.542], [12.752, 12.826, 11.119], [1.514, 6.387, 10.472], [5.162, 12.811, 6.39], [7.069, 4.142, 9.023], [1.989, 6.445, 6.797], [0.931, 11.679, 13.201]], "Se": [[9.759, 13.939, 9.8], [2.29, 0.156, 4.425], [9.716, 8.938, 2.149], [13.696, 3.505, 9.926], [5.999, 3.279, 12.649], [3.878, 10.71, 9.354], [5.76, 7.132, 12.782], [3.158, 1.257, 11.636], [5.195, 1.781, 6.555], [4.792, 4.956, 1.359], [2.8, 7.217, 13.966], [5.918, 1.485, 14.156], [14.487, 3.668, 12.131], [7.078, 6.942, 3.887], [11.684, 9.568, 13.45], [9.804, 1.969, 7.0], [10.76, 9.547, 8.508], [7.959, 7.261, 7.808], [0.548, 6.562, 0.185], [9.736, 12.468, 2.95], [4.947, 9.153, 5.964], [0.144, 10.725, 9.589], [5.664, 12.813, 11.418], [10.522, 5.639, 8.899], [7.189, 13.671, 6.157], [9.795, 2.432, 14.165], [11.138, 7.196, 5.245], [7.464, 3.08, 3.486], [2.003, 4.735, 11.837], [1.091, 12.199, 2.136]], "Te": [[12.432, 6.094, 0.958], [12.866, 9.001, 0.98], [3.363, 0.893, 14.196], [7.12, 8.865, 2.25], [9.68, 13.208, 13.949], [0.575, 9.721, 11.956], [13.688, 0.276, 7.108], [1.277, 4.008, 0.567], [14.472, 14.477, 10.641], [9.328, 11.646, 11.436], [9.996, 4.29, 5.928], [8.029, 7.587, 11.736], [3.253, 13.509, 10.691], [1.896, 9.611, 8.141], [3.349, 9.008, 1.101], [5.462, 11.061, 13.27], [1.244, 11.197, 4.476], [2.971, 7.552, 3.383], [10.192, 0.681, 1.344], [6.58, 12.43, 0.809], [13.416, 14.233, 4.282], [11.147, 5.979, 13.161], [12.474, 12.587, 7.843], [9.21, 0.884, 12.163], [13.397, 2.893, 4.116], [13.221, 12.604, 13.639], [13.518, 2.874, 1.319], [8.974, 9.619, 13.474], [4.272, 0.205, 2.794], [7.408, 0.106, 9.285], [4.685, 12.066, 2.791], [0.494, 8.593, 4.034], [8.09, 14.296, 3.684], [14.315, 0.577, 13.356]]}}, "run_times": ["melt and quench on a learned NEP in LAMMPS, and an anneal on PET-MAD-S 1.6, 6 runs (100 atoms): 1,081 to 1,139 s each on 4 vCPUs (AMD EPYC).", "r²SCAN+rVV10 relaxation in VASP, 6 runs (100 atoms): 691 to 2,208 s each on 16 vCPUs (AMD EPYC).", "r²SCAN response to a field in VASP, with no result, 3 runs: 134 to 153 s each on 16 vCPUs (AMD EPYC, Intel Xeon).", "r²SCAN+rVV10 elastic constants in VASP, with no result: 1,161 s on 16 vCPUs (AMD EPYC).", "HSE06 levels in VASP, 4 runs (100 atoms): 180 to 273 s each on 16 vCPUs (AMD EPYC, Intel Xeon).", "r²SCAN optical spectrum in VASP, 4 runs (100 atoms): 850 to 943 s each on 16 vCPUs (AMD EPYC).", "r²SCAN+rVV10 elastic constants in VASP, 5 runs (100 atoms): 1,274 to 2,850 s each on 16 vCPUs (AMD EPYC, Intel Xeon).", "r²SCAN response to a field in VASP (100 atoms): 7,356 s on 16 vCPUs (AMD EPYC).", "r²SCAN+rVV10 force constants in VASP (100 atoms): 800 s on 16 vCPUs (AMD EPYC)."]}